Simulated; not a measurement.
{"formula": "SrYGe3", "space_group": "Cmcm", "property": "Bader charges", "method": {"name": "r²SCAN, with Bader's analysis of the density", "program": "our DFT code", "known_error": "In our tests on over 100 crystals, our DFT code's and VASP's mean charges of an element differed by 0.01 e in the median, and by about 0.3 e at most, in perchlorates, where our DFT code's match a calculation with all the electrons."}, "notes": ["Sites are numbered by element in the order of the structure's list, and are given only where an element's atoms differ by 0.05 e or more.", "A Bader charge is not an oxidation state: in a salt it's usually smaller, and in an alloy it also counts how the atoms share the space.", "Our own script averages the atoms' charges, and gives any maximum of the density on a bond between two like atoms of a non-metal or metalloid to those atoms.", "Electrons between the atoms, as in an electride, count as an atom's unless the density has a maximum there."], "values": {"mean_charges_e": {"Sr": 1.38, "Y": 1.61, "Ge": -1.0}, "charges_of_unlike_sites_e": {"Ge1": -0.94, "Ge2": -0.71, "Ge3": -1.33}, "mean_basin_volumes_Å3": {"Sr": 19.8, "Y": 17.2, "Ge": 28.6}}, "structure": {"cell": {"a": 4.479, "b": 27.226, "c": 4.031}, "sites": [["Sr", "4c", 0, 0.0753, 0.25], ["Y", "4c", 0, 0.7975, 0.25], ["Ge", "4c", 0, 0.3705, 0.25], ["Ge", "4c", 0, 0.4737, 0.25], ["Ge", "4c", 0, 0.6899, 0.25]], "relaxed_in": "r²SCAN", "starting_structure": "a calculated one from the Alexandria database"}, "ground_state": {"method": "r²SCAN", "program": "our DFT code", "energy_above_hull_meV_per_atom": 49, "magnetic_order": "none"}, "run_times": {"this_property": ["Our DFT code, r²SCAN single point with Bader charges (10 atoms, 336 k-points): 35 s on 4 vCPUs (AMD EPYC)."]}}